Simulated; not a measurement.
{"formula": "CaRuO3", "space_group": "R-3", "property": "Mössbauer parameters", "of": {"nucleus": "99Ru"}, "method": {"name": "r²SCAN", "program": "dft", "known_error": "In our tests its isomer shifts missed 11 measured ones by 0.06 mm/s on average, of a range of 1.9."}, "notes": ["The parameters are for atoms at rest. Velocities are for the γ ray of 89.4 keV. The coupling is eQVzz, for the excited level's tabulated quadrupole moment Q of +231 mb (Stone, IAEA, INDC(NDS)-0833, 2021).", "The hyperfine field rests on the calculated magnetic order, leaves out its orbital and dipolar parts, which can be as large, and isn't given as a value. In our tests on two oxides, with parallel spins, it was 0.9 and 2.9 times the measured one.", "The isomer shift is against Ru metal, from the density at the nucleus by a straight line that is fitted to the measured shifts of 11 sites. Four of those are complex ions, which we calculated in salts of our own choice. We haven't compared this nucleus's calculated couplings with measured ones.", "The gradients are those of the magnetic state, whose order, uneven filling of the orbitals or slight distortion can give a site a gradient or an asymmetry that the structure's symmetry forbids.", "The gradient at Ru depends on how its open d shell is filled, which spin–orbit coupling, left out here, can change. In our tests on four salts of Fe with nearly degenerate d orbitals, the splittings were mostly 1.6 to 3 times too large.", "The remaining notes are on the crystal's structure and ground state.", "r²SCAN can choose the wrong magnetic order, or give one to a crystal that really has none."], "caution": "The crystal's structure or ground state is in some doubt; see the notes after the results.", "values": {"sites": {"Ru": {"isomer_shift_mm_per_s": -0.27, "quadrupole_coupling_mm_per_s": -1.35, "Vzz_1e21_V_per_m2": -17.4, "asymmetry": 0, "Vzz_axis": "along c", "contact_hyperfine_field_T": null}}}, "structure": {"cell": {"a": 5.417, "c": 14.753}, "sites": [["Ca", "6c", 0, 0, 0.1364], ["Ru", "6c", 0, 0, 0.3383], ["O", "18f", 0.013, 0.3907, 0.9262]], "relaxed_in": "r²SCAN", "starting_structure": "a calculated one from the Open Quantum Materials Database"}, "ground_state": {"method": "r²SCAN", "program": "dft", "energy_above_hull_meV_per_atom": 89, "magnetic_order": "antiferromagnetic", "kind_of_order_is_decided_in_this_method": false}, "notes_on_the_results": {"notes": ["At Ru the calculation gives a contact hyperfine field of size 38.4 T.", "By Löwdin's projections, Ru's d orbitals hold 6.21 electrons, and dxy + dx²−y² − (dxz + dyz)/2 − dz² is −0.55, with z along the axis of Vzz. These counts move charge from anions to cations, so they compare only between sites with like neighbours, and to about 0.03 electron. A positive imbalance makes Vzz more positive, but uneven p orbitals, which aren't counted, often outweigh it.", "The remaining notes are on the crystal's structure and ground state.", "The crystal lies 89 meV per atom above another structure of this formula, a measured one (COD 1533864) in space group Pnma.", "The magnetic order is undecided, since the states that were compared may fill their orbitals differently.", "Without a U, the gap in r²SCAN of a compound with moments on an open d shell can be several times too narrow.", "The ground state leaves out spin–orbit coupling, which is strong on Ru, and can change or remove the moments, and with them the order and any gap."]}, "run_times": {"this_property": ["r²SCAN single point with electric field gradients (10 atoms, 7×7×7 k-mesh, spin-polarised): 19 s on 16 vCPUs (AMD EPYC).", "r²SCAN single point (10 atoms, 7×7×7 k-mesh, spin-polarised): 18 s on 16 vCPUs (AMD EPYC).", "Together these used 9.9 vCPU-minutes."]}}